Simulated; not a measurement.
{"formula": "HfFe2Si2", "space_group": "Pbcm", "property": "surface energy and work function", "of": {"face": "(1 0 0)", "termination": "Si, with Fe at 0.22 Å beneath it as cut"}, "method": {"name": "r²SCAN on a slab", "program": "dft", "known_error": "In our r²SCAN tests on four faces of Fe and Ni, work functions were 0.25 to 1.0 eV too low, and Fe's mean surface energy matched measurement; other magnets' are untested."}, "notes": ["The slab was started in the crystal's magnetic order, and no other was tried at the face.", "The surface stress is rough: in our test on one face of a metal, it went from 0.8 to 1.9 N/m with the mesh and the thickness.", "The moments are sizes, for each element's outermost atoms, however deep those lie. Each is within a sphere whose radius is about 0.4 of its atom's shortest bond, so a change in that bond at the face changes the value by that alone.", "The cut breaks 22.6 Fe–Si (2.39 Å), 22.6 Hf–Fe (3.17 Å) and 11.3 Hf–Si (2.71 Å) bonds per nm², for the two new faces together.", "The slab is bare and stoichiometric. A learned potential (PET-OMat) chose its cut and starting positions, from which r²SCAN relaxed it. A reconstruction may have been missed, and no other thickness was tried.", "The values leave out spin–orbit coupling.", "The remaining notes are on the crystal's structure and ground state.", "r²SCAN can give a metal moments that are too large, or that the real one lacks, and can choose the wrong order."], "values": {"surface_energy_J_per_m2": 2.12, "work_function_eV": 5.17, "tensile_surface_stress_averaged_over_directions_N_per_m": 3.6, "outer_atoms_move_out_from_slab_middle_A": {"Si": 0.06}, "moment_within_spheres_of_topmost_atoms_μB": {"Fe": 2.12}, "their_moment_within_spheres_in_the_crystal_μB": {"Fe": 2.11}}, "structure": {"cell": {"a": 7.42, "b": 7.1, "c": 4.992}, "sites": [["Hf", "4d", 0.2476, 0.1005, 0.25], ["Fe", "4c", 0.6135, 0.25, 0], ["Fe", "4d", 0.1103, 0.4865, 0.25], ["Si", "4c", 0.9425, 0.25, 0], ["Si", "4d", 0.4162, 0.4501, 0.25]], "relaxed_in": "r²SCAN", "starting_structure": "a calculated one from the Materials Project", "slab": {"atoms": 40, "thickness_A": 14.8, "surface_cell": {"a": 4.99, "b": 7.1, "gamma": 90.0}}}, "ground_state": {"method": "r²SCAN", "program": "dft", "energy_above_hull_meV_per_atom": 0, "magnetic_order": "antiferromagnetic"}, "run_times": {"this_property": ["The learned potential PET-OMat, first guess at the structure, which DFT may not use (20 atoms): 13 s on 4 vCPUs (AMD EPYC).", "The learned potential PET-OMat, screening and relaxations of candidate slabs, 3 runs (at most 96 atoms): from 46 s (1 face) to 3.4 min (12 faces) on 16 vCPUs, summing to 5.3 min.", "r²SCAN relaxation in a fixed cell (60 atoms, 25 k-points, spin-polarised, cell with vacuum, 6 steps): 14 s on one H100 GPU.", "r²SCAN relaxation in a fixed cell, 2 runs (40 atoms, spin-polarised, cell with vacuum): 2.4 min (48 k-points, 5 steps) and 5.6 min (40 k-points, 6 steps) on 16 vCPUs (AMD EPYC).", "r²SCAN single point, 2 runs (spin-polarised): 10 s (20 atoms, 896 k-points) and 17 s (60 atoms, 56 k-points, cell with vacuum) on one H100 GPU.", "r²SCAN single point, 2 runs (spin-polarised): 5.2 min (20 atoms, 792 k-points) and 9.4 min (40 atoms, 88 k-points, cell with vacuum) on 4 vCPUs (Intel Xeon 6975P-C).", "r²SCAN single point, 2 runs (spin-polarised): 2.1 min (20 atoms, 880 k-points) and 4.5 min (40 atoms, 88 k-points, cell with vacuum) on 16 vCPUs (AMD EPYC).", "Together these used 6.3 vCPU-hours and 41 s of an H100.", "These runs were for 3 cuts of its faces together."]}}